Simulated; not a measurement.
{"formula": "FeV2O4", "space_group": "Fd-3m", "property": "relaxed structure and ground state", "method": {"name": "B3LYP", "program": "dft", "in_general": "The crystal is relaxed with density functional theory in a plane-wave PAW code, using B3LYP, a hybrid functional that was fitted to molecules, with a fifth of exact exchange, with spin. DFT starts from a learned potential's guess (PET-MAD or PET-OMat) where that lies near the starting structure, and from the starting structure too where the guess goes far. A few collinear magnetic orders are tried wherever a moment survives, and the relaxation keeps the starting symmetry unless such an order lowers it. All this is at 0 K, for perfectly ordered crystals, without zero-point energy, spin–orbit coupling, a Hubbard U or long-range dispersion forces. Here r²SCAN relaxes each crystal first and searches its magnetic orders. B3LYP then relaxes it again on a coarser k-mesh, and its energy is corrected to the usual mesh by the change that r²SCAN shows between the two. In HSE06, where we tested it, that leaves an error of about 2 meV per atom in an insulator, and up to 20 in a metal. Where both functionals give a crystal no moments and a gap of over 0.15 eV, and r²SCAN shows that the coarser mesh displaces its structure, that is corrected in the same way."}, "caution": "Some of these results are doubtful; see the notes after them.", "values": {"volume_Å3_per_atom": 11.15, "density_g_per_cm3": 4.72, "band_gap_eV": 2.33, "least_direct_gap_eV": 2.33, "magnetic_order": "ferromagnetic", "net_spin_moment_μB_per_formula_unit": 8.0, "largest_atomic_spin_moment_μB": 3.36}, "structure": {"origin_choice": 2, "cell": {"a": 8.547}, "sites": [["Fe", "8a", 0.125, 0.125, 0.125], ["V", "16d", 0.5, 0.5, 0.5], ["O", "32e", 0.2618, 0.2618, 0.2618]], "relaxed_in": "B3LYP", "starting_structure": "a measured one from the Crystallography Open Database", "before_relaxation": {"space_group": "Fd-3m", "origin_choice": 2, "cell": {"a": 8.453}, "sites": [["Fe", "8a", 0.125, 0.125, 0.125], ["V", "16d", 0.5, 0.5, 0.5], ["O", "32e", 0.261, 0.261, 0.261]]}}, "measured": ["Measured at an unlisted temperature: a = 8.453 Å (Reuter et al., Zeitschrift für anorganische und allgemeine Chemie, 1969; COD 9012329). The relaxed volume is 3.4% larger. In the measured cell, the relaxed fractional coordinates put every atom within 0.02 Å of its measured place."], "notes_on_the_results": {"notes": ["Relaxed FeV₂O₄: space group Fd-3m, 14 atoms in the primitive cell, 11.15 Å³ per atom, 4.72 g/cm³", "Neighbours: Fe has 4 O at 2.03 Å [FeO₄ tetrahedron]. V has 6 O at 2.04 Å [VO₆ octahedron, angles 84 to 96°]. O has 1 Fe at 2.03 Å and 3 V at 2.04 Å. The shortest V–V distance is 3.02 Å, Fe–V 3.54 Å and Fe–Fe 3.70 Å.", "Formation energy: −2.548 eV per atom, from ferromagnetic bcc Fe (space group Im-3m), bcc V (space group Im-3m) and O₂ molecules.", "Magnetism: undecided, since the states that were compared may fill their orbitals differently. The results here are for the one that ends lowest, which is ferromagnetic, with a net moment of 8.00 μB per formula unit (μ₀M = 1.196 T). That doubt is from r²SCAN's search. The moments within atomic spheres, whose radii are about 0.4 of each atom's shortest bond and so grow with it, are Fe 3.36, V 1.57, O 0.07 μB. r²SCAN searched the magnetic orders from 20 collinear starts, and its best with opposed spins was then relaxed in B3LYP too. In B3LYP that lies 133 meV per Fe or V atom above parallel spins.", "The d or f electrons can settle in several states. Started from orbitals that a U had ordered, they end 25 meV per atom lower than from the usual start, before B3LYP moves any atom, and that state is given. The U itself isn't in the result.", "This state strains the crystal by up to 2.7% and shifts atoms by up to 0.08 Å, which is averaged out in the structure above. Before that averaging, V has 6 O (4 at 2.02 and 2 at 2.08 Å).", "B3LYP began from r²SCAN's result, and ran on a coarser k-mesh. r²SCAN makes this crystal a metal, unlike B3LYP, so it can't correct the energy for that mesh, which may leave it off by a few meV per atom.", "r²SCAN had relaxed the crystal to 10.49 Å³ per atom.", "Band gap (B3LYP): 2.33 eV, direct, at Γ. Both edges belong to the minority spin. On this structure r²SCAN's gap is 0.08 eV, and direct."]}, "run_times": {"this_calculation": ["r²SCAN single point, 13 runs (spin-polarised): from 13 s (14 atoms, 128 k-points, light settings) to 91 s (28 atoms, 64 k-points, light settings) on 4 vCPUs, summing to 7.8 min.", "r²SCAN relaxation (14 atoms, 6×6×6 k-mesh, spin-polarised, 6 steps): 25 s on 16 vCPUs (AMD EPYC).", "r²SCAN single point, 16 runs (14 atoms): from 6 s (5×5×5 k-mesh, light settings) to 36 s (5×5×5 k-mesh, spin-polarised, light settings) on 4 vCPUs, summing to 4.8 min.", "r²SCAN single point, 6 runs (spin-polarised): from 8 s (14 atoms, 245 k-points) to 30 s (14 atoms, 576 k-points) on 16 vCPUs, summing to 1.7 min.", "r²SCAN relaxation, 5 runs (14 atoms, spin-polarised): from 8 s (7×7×7 k-mesh, 5 steps) to 28 s (245 k-points, 9 steps) on 16 vCPUs, summing to 91 s.", "B3LYP single point, 3 runs (14 atoms, spin-polarised): from 42 s (48 k-points) to 62 s (4×4×4 k-mesh) on 16 vCPUs, summing to 2.5 min.", "PBEsol+U single point, 3 runs (14 atoms, 16 k-points, spin-polarised): 7 to 20 s each on 4 vCPUs, summing to 35 s.", "PBEsol+U search for the lowest filling of the orbitals, 2 runs (14 atoms, 16 k-points, spin-polarised, light settings): 50 s to 3.0 min each on 4 vCPUs (Intel Xeon).", "B3LYP single point, 2 runs (14 atoms, 4×4×4 k-mesh, spin-polarised): 1.7 to 4.1 min each on 16 vCPUs (AMD EPYC).", "PBEsol+U single point (14 atoms, 16 k-points, spin-polarised): 26 s on 4 vCPUs (Intel Xeon).", "B3LYP relaxation (14 atoms, 4×4×4 k-mesh, spin-polarised, 7 steps): 61 min on 16 vCPUs (Intel Xeon).", "B3LYP relaxation (14 atoms, 4×4×4 k-mesh, spin-polarised, 8 steps): 2.8 min on 16 vCPUs (AMD EPYC).", "r²SCAN single point with band energies, 2 runs (14 atoms, 576 k-points, spin-polarised): 31 s (bands at 401 k-points) and 31 s (bands at 5 k-points) on 16 vCPUs.", "B3LYP single point with band energies (14 atoms, 48 k-points, bands at 3 k-points, spin-polarised): 92 s on 16 vCPUs (Intel Xeon).", "Together these used 22 vCPU-hours."]}}